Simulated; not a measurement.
{"formula": "Zr5Bi", "space_group": "P-62m", "property": "orbital make-up of the electronic states", "method": {"name": "r²SCAN, with Löwdin's projections of the states", "program": "our DFT code", "known_error": "In our tests on 61 crystals, our DFT code and VASP agreed within 0.05 eV on a centre and 1 point on a share nine times in ten, but another choice of orbitals often changes a share by 10 to 60% of itself, and typically moves a centre by 0.1 eV, or by 0.3 for an early metal's d and 0.7 for a metal's p."}, "notes": ["Our DFT code projects the states on free atoms' orbitals, made orthogonal by Löwdin's method, and our own script averages over energy, so counts and shares are approximate.", "A shell's centre is the mean energy of the middle 80% of its filled states, over all its element's atoms, and its marks are the means around their 10% and 90% points. Its count includes its share of the bonds, so a formally empty shell has one too.", "Energies are from the Fermi level, and states are counted down to −17 eV. A shell may have gaps between its marks, so its centre is a mean and needn't be a level. Weight in a distant band can pull a mark far out, and the centre too.", "Densities of states are of both spins, and are converged to about 5%, except beside narrow peaks and in dips. Those at the Fermi level are averaged over about 0.1 eV, so beside a steep edge they take in its tail.", "The rest of the states lies in shells that aren't named, such as most elements' outer s, or in no orbital, as between the atoms. Most metals' empty p shells aren't projected on, so their neighbours' counts and shares take in part of that weight.", "These states are calculated without spin–orbit coupling, which would split Bi 6p."], "caution": "The crystal's structure or ground state is in some doubt; see the notes after the results.", "values": {"filled_shells": {"Zr 4d": {"electrons_per_atom": 3.1, "centre_eV": -1.5, "lower_mark_eV": -3.6, "upper_mark_eV": -0.3}, "Bi 6s": {"electrons_per_atom": 1.6, "centre_eV": -11.89, "lower_mark_eV": -12.0, "upper_mark_eV": -9.5}, "Bi 6p": {"electrons_per_atom": 3.5, "centre_eV": -3.83, "lower_mark_eV": -4.9, "upper_mark_eV": -1.5}}, "states_at_the_fermi_level_per_eV_per_atom": 1.1, "mean_states_per_eV_per_atom_in_ranges_from_the_fermi_level": {"−1.5 to 0 eV": 1.09, "−0.3 to 0 eV": 1.09, "0 to 0.3 eV": 1.02, "0 to 1.5 eV": 1.23}, "shares_at_the_fermi_level_percent": {"Zr 4d": 87, "Bi 6p": 4, "the rest": 8}, "states_at_the_fermi_level_per_eV_per_atom_of_its_element": {"Zr 4d": 1.15, "Bi 6s": 0.033, "Bi 6p": 0.25}}, "structure": {"cell": {"a": 5.578, "c": 5.212}, "sites": [["Zr", "2c", "1/3", "2/3", 0], ["Zr", "3g", 0.3203, 0, 0.5], ["Bi", "1a", 0, 0, 0]], "relaxed_in": "r²SCAN", "starting_structure": "a calculated one from the Open Quantum Materials Database"}, "ground_state": {"method": "r²SCAN", "program": "our DFT code", "energy_above_hull_meV_per_atom": 115, "magnetic_order": "ferromagnetic", "kind_of_order_is_decided_in_this_method": false}, "notes_on_the_results": {"notes": ["Within 1.5 eV of the Fermi level the density of states, per eV and atom and averaged over about 0.1 eV, is highest (1.77) at +0.85 eV. Within 1.5 eV of the Fermi level it is lowest (0.53) at −0.55 eV.", "The remaining notes are on the crystal's structure and ground state.", "Another structure of this formula, one from Alexandria in space group Cmmm, lies 61 meV per atom below the crystal.", "The magnetic order is undecided, since the lowest states are too close to rank with confidence. DFT often gives a metal weak moments that the real one lacks, so this one's may not be real."]}, "run_times": {"this_property": ["Our DFT code, r²SCAN single point with density of states, 2 runs (6 atoms, 2,548-point k-mesh for the density of states, spin-polarised): 45 s (448 k-points) and 65 s (1,210 k-points) on 16 vCPUs."]}}